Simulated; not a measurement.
{"material": "HfO2 with Gd on 12.5% of the cation sites and compensating vacancies on 3.12% of the O sites, as a (001) film at -2% biaxial strain", "series": ["HfO2 with 2n Gd on cation sites and n anion vacancies, in a cell of 32 formula units, as a (001) film at -2% strain: the number n changes", "Fluorite oxides with 4 Gd on cation sites and 2 anion vacancies, in a cell of 32 formula units, as a (001) film at -2% strain: the host changes", "HfO2 with 4 X on cation sites and 2 anion vacancies, in a cell of 32 formula units, as a (001) film at -2% strain: the element X changes", "HfO2 with 4 Gd on cation sites and 2 anion vacancies, in a cell of 32 formula units, as a (001) film: the strain changes"], "method": "Plane-wave PAW DFT in our DFT code, with static nuclei, in a neutral periodic cell of 32 formula units, Hf28Gd4O62. Structures were searched with the learned potential PET-MAD, which also proposed the steps, and relaxed on r²SCAN+rVV10's forces at the k-point (¼, ¼, ¼). Values in r²SCAN, PBEsol and LDA are each relaxed again in that functional, on its own lattice, and HSE06's are single points on the r²SCAN+rVV10 structures. Energies, gaps and charges are taken on four k-points that include Γ, after a search for lower electronic states, which also tries spin in the main method, and in the others if the gap is narrow. A gap is between the last filled and the first empty level there, a defect's included. The smooth cutoff is centred at 570 eV, or 510 eV in HSE06. The film is a bulk cell with no surfaces, whose plane is held at this strain from the same composition's stress-free polar phase (positive is tensile). It can stretch and shear out of that plane. The polar phase's long axis is a, its polar and spacer layers alternate along b, and its polar axis is c. Space groups are those of the pure oxides. Each phase was tested for a plateau by relaxing its atoms further, towards 0.001 eV/Å, and then its cell if they moved, and any fall of over 0.5 meV per formula unit was kept. The cations are in one fixed quasi-random arrangement. The 4f shell of Gd is held in the core. Coordinations are Hoppe's effective ones, with their weighted bond lengths. PET-MAD tried each compensating vacancy or guest anion on each site in turn, separately in each stress-free phase. With several such vacancies that reaches only a few of their arrangements, so a phase's lowest one may lie several to tens of meV per formula unit under the one that is given. The search for the tetragonal phase leans against forms in which Hf and Zr lose their eighth bond, and of two searches for a sevenfold phase, one that keeps it whole is preferred to one that half collapses. Each rival phase is clamped to the same plane, in the lowest of the orientations that fit it best. The polar phase has the film's named orientation, and is listed again in its own lowest one, which is the fair match for its rivals. Lattices are in the first one's axes. The orientations that are tried follow the pure phase's shape and symmetry, so with dopants or vacancies an untried one can lie lower. The other methods keep the main one's orientations, which needn't be their lowest, as the functionals differ in how far they favour a denser one. A phase that wasn't found may last in an orientation that fits less well. Two cells' levels are lined up by the mean electrostatic potential at their O atoms. There is no vibrational, surface or interface energy.", "known_errors": ["The checks against measurements give mean differences, for r²SCAN+rVV10 unless another method is named. Our marks were set beforehand. A value's is in brackets, and changes between compositions or stresses have to be within 50% of their size, with 80% going the right way.", "The polar phase's lattice constants, against measured ones of HfO2 with Ce, Y or Zr and of ZrO2: 0.6% off on 16 values (mark 1%). This met our marks.", "The HSE06 gap, against a film of Hf0.5Zr0.5O2: 6% too high on 1 value (mark 10%). This met our marks.", "The tetragonal phase's energy over the monoclinic's at 0 K, against the heats of that change in hot HfO2 and ZrO2: 28% too high on 2 values (mark 30%); the change is 98% off. This missed our marks.", "Whether the dopants with which one lab found a high remanent polarisation (Y, La, Sr, Ba, Nd, Sm and Er) favour polar over monoclinic HfO2, at 6.25%, more than those with a low one (Al, Ga, In, Mg, Co and Ni): 42 of 42 pairs go the right way. This met our marks. The order within either group wasn't tested.", "Which way HfO2's phases move with more Y, Sr, Ba, Mg or Ce, against experiment: 5 of 6 go the right way. This met our marks. The wrong one is Mg's.", "Other dopants weren't checked, nor the effects of vacancies or strain.", "VASP's r²SCAN+rVV10 differs by 6% on 23 energies (of 36 meV per formula unit on average).", "In undoped crystals, on 33 energies (of 47 meV per formula unit on average), the differences from the RPA are 6% for r²SCAN+rVV10, 33% for r²SCAN, 13% for PBEsol, 35% for LDA and 50% for HSE06.", "A doped cell's stress-free phases are searched twice, the second time harder. So a lower form may remain.", "Another quasi-random arrangement of the dopants changed 84 energies between phases by 24% on average, and 28 meV per formula unit at most."], "doubts": ["Some of these results are doubtful; see the notes after them."], "energy_over_the_polar_phase_meV_per_formula_unit": {"monoclinic (P2₁/c)": {"r²SCAN+rVV10": -2.4, "r²SCAN": -17.0, "PBEsol": -14.4, "LDA": -1.1, "HSE06": -20.6, "methods_agree_on_the_sign": "too close to tell"}, "antipolar orthorhombic (Pbca)": {"r²SCAN+rVV10": -34.7, "r²SCAN": -31.4, "PBEsol": -31.2, "LDA": -33.2, "HSE06": -38.5, "methods_agree_on_the_sign": "yes"}, "tetragonal (P4₂/nmc)": {"r²SCAN+rVV10": -18.0, "r²SCAN": -12.3, "PBEsol": -17.5, "LDA": -31.1, "HSE06": -21.1, "methods_agree_on_the_sign": "yes"}, "best-oriented polar": {"r²SCAN+rVV10": -24.8, "r²SCAN": -24.0, "PBEsol": -23.4, "LDA": -24.4, "HSE06": -31.9, "methods_agree_on_the_sign": "yes"}}, "lowest_of_these": {"r²SCAN+rVV10": "antipolar", "r²SCAN": "antipolar", "PBEsol": "antipolar", "LDA": "antipolar", "HSE06": "antipolar"}, "changes": {"from": "HfO2 with Gd on 12.5% of the cation sites and compensating vacancies on 3.12% of the O sites, as a (001) film at 0% biaxial strain", "the monoclinic (P2₁/c) phase's energy over that of the polar phase in the film's named orientation, in meV per formula unit": {"r²SCAN+rVV10": 7.0, "r²SCAN": 5.4, "PBEsol": 8.5, "LDA": 10.8, "HSE06": 6.6, "methods_agree_on_the_sign": "yes"}, "the antipolar orthorhombic (Pbca) phase's energy over that of the polar phase in the film's named orientation, in meV per formula unit": {"r²SCAN+rVV10": -31.2, "r²SCAN": -30.0, "PBEsol": -29.6, "LDA": -31.5, "HSE06": -37.7, "methods_agree_on_the_sign": "yes"}, "the tetragonal (P4₂/nmc) phase's energy over that of the polar phase in the film's named orientation, in meV per formula unit": {"methods_agree_on_the_sign": "yes", "note": "In the other case the tetragonal cell has lost many of its eighth bonds."}, "the best-oriented polar phase's energy over that of the polar phase in the film's named orientation, in meV per formula unit": {"r²SCAN+rVV10": -24.8, "r²SCAN": -24.0, "PBEsol": -23.4, "LDA": -24.4, "HSE06": -31.9, "methods_agree_on_the_sign": "yes"}, "the polar phase's gap, in eV": {"r²SCAN+rVV10": 0.05, "r²SCAN": 0.06, "PBEsol": 0.05, "LDA": 0.03, "HSE06": 0.08, "methods_agree_on_the_sign": "too close to tell"}, "the polar phase's last filled and first empty levels, in eV": {"HSE06": [0.07, 0.14]}}, "phases": {"polar orthorhombic (Pca2₁)": {"search": "PET-MAD relaxed 17 starts, of which 17 kept this phase, and r²SCAN+rVV10 refined 1.", "r²SCAN+rVV10": {"a_b_c_A": [5.151, 4.964, 5.19], "angles_deg": [89.4, 89.8, 90.0], "volume_per_cation_site_A3": 33.17, "by_element": {"Gd": {"coordination": 6.8, "bond_A": 2.301, "bader_charge_e": 2.2}, "Hf": {"coordination": 6.6, "bond_A": 2.111, "bader_charge_e": 2.72}, "O": {"coordination": 3.4, "bond_A": 2.124, "bader_charge_e": -1.37}}, "mean_anion_shifts_from_fluorite_A": {"tetragonal_along_a": 0.296, "polar_along_c": 0.248, "antipolar_along_c": 0.246}, "mean_stress_in_the_plane_GPa": -9.1, "rms_shift_from_the_pure_phase_A": 0.21}, "r²SCAN": {"a_b_c_A": [5.168, 4.976, 5.202], "angles_deg": [89.4, 89.8, 90.0]}, "PBEsol": {"a_b_c_A": [5.145, 4.962, 5.186], "angles_deg": [89.4, 89.8, 90.0]}, "LDA": {"a_b_c_A": [5.094, 4.923, 5.146], "angles_deg": [89.4, 89.7, 90.0]}, "gap_eV": {"r²SCAN+rVV10": 4.3, "r²SCAN": 4.37, "PBEsol": 3.87, "LDA": 3.84, "HSE06": 5.47}, "lowest_sites_found": [{"what": "anion vacancy", "bonded_sites": ["Gd", "Hf", "Hf"], "nearest_dopant_A": 2.0, "nearest_vacancy_A": 5.8}, {"what": "anion vacancy", "bonded_sites": ["Hf", "Hf", "Hf"], "nearest_dopant_A": 3.5, "nearest_vacancy_A": 5.8}]}, "monoclinic (P2₁/c)": {"search": "PET-MAD relaxed 20 starts, of which 19 kept this phase, and r²SCAN+rVV10 refined 4.", "r²SCAN+rVV10": {"a_b_c_A": [5.151, 4.964, 5.385], "angles_deg": [97.6, 90.3, 90.0], "volume_per_cation_site_A3": 34.12, "by_element": {"Gd": {"coordination": 6.6, "bond_A": 2.29, "bader_charge_e": 2.19}, "Hf": {"coordination": 6.4, "bond_A": 2.102, "bader_charge_e": 2.71}, "O": {"coordination": 3.3, "bond_A": 2.115, "bader_charge_e": -1.36}}, "mean_stress_in_the_plane_GPa": -9.3}, "r²SCAN": {"a_b_c_A": [5.168, 4.976, 5.408], "angles_deg": [97.7, 90.3, 90.0]}, "PBEsol": {"a_b_c_A": [5.145, 4.962, 5.391], "angles_deg": [97.9, 90.3, 90.0]}, "LDA": {"a_b_c_A": [5.094, 4.923, 5.345], "angles_deg": [98.0, 90.3, 90.0]}, "gap_eV": {"r²SCAN+rVV10": 4.27, "r²SCAN": 4.32, "PBEsol": 3.77, "LDA": 3.73, "HSE06": 5.38}, "last_filled_and_first_empty_levels'_shifts_from_the_polar_phase_eV": {"HSE06": [-0.1, -0.18]}, "lowest_sites_found": [{"what": "anion vacancy", "bonded_sites": ["Gd", "Hf", "Hf"], "nearest_dopant_A": 2.0, "nearest_vacancy_A": 5.4}, {"what": "anion vacancy", "bonded_sites": ["Hf", "Hf", "Hf"], "nearest_dopant_A": 3.5, "nearest_vacancy_A": 5.4}]}, "antipolar orthorhombic (Pbca)": {"search": "PET-MAD relaxed 17 starts, of which 17 kept this phase, and r²SCAN+rVV10 refined 1.", "r²SCAN+rVV10": {"a_b_c_A": [5.151, 4.964, 5.28], "angles_deg": [90.6, 90.5, 90.0], "volume_per_cation_site_A3": 33.75, "by_element": {"Gd": {"coordination": 6.7, "bond_A": 2.311, "bader_charge_e": 2.2}, "Hf": {"coordination": 6.6, "bond_A": 2.123, "bader_charge_e": 2.72}, "O": {"coordination": 3.3, "bond_A": 2.135, "bader_charge_e": -1.37}}, "mean_stress_in_the_plane_GPa": -1.8}, "r²SCAN": {"a_b_c_A": [5.168, 4.976, 5.292], "angles_deg": [90.7, 90.5, 90.0]}, "PBEsol": {"a_b_c_A": [5.145, 4.962, 5.276], "angles_deg": [90.6, 90.5, 90.0]}, "LDA": {"a_b_c_A": [5.094, 4.923, 5.233], "angles_deg": [90.6, 90.5, 90.0]}, "gap_eV": {"r²SCAN+rVV10": 4.32, "r²SCAN": 4.41, "PBEsol": 3.87, "LDA": 3.82, "HSE06": 5.45}, "last_filled_and_first_empty_levels'_shifts_from_the_polar_phase_eV": {"HSE06": [-0.14, -0.15]}, "lowest_sites_found": [{"what": "anion vacancy", "bonded_sites": ["Gd", "Hf", "Hf"], "nearest_dopant_A": 2.0, "nearest_vacancy_A": 5.2}, {"what": "anion vacancy", "bonded_sites": ["Hf", "Hf", "Hf"], "nearest_dopant_A": 3.5, "nearest_vacancy_A": 5.2}]}, "tetragonal (P4₂/nmc)": {"search": "PET-MAD relaxed 19 starts, of which 19 kept this phase, and r²SCAN+rVV10 refined 4.", "r²SCAN+rVV10": {"a_b_c_A": [5.151, 4.964, 5.179], "angles_deg": [91.1, 89.4, 90.0], "volume_per_cation_site_A3": 33.1, "by_element": {"Gd": {"coordination": 7.7, "bond_A": 2.349, "bader_charge_e": 2.21}, "Hf": {"coordination": 6.6, "bond_A": 2.122, "bader_charge_e": 2.73}, "O": {"coordination": 3.4, "bond_A": 2.142, "bader_charge_e": -1.37}}, "mean_stress_in_the_plane_GPa": -6.2, "rms_shift_from_the_pure_phase_A": 0.27, "share_of_Hf_and_Zr_with_eight_bonds_of_those_that_vacancies_allow": 0.57}, "r²SCAN": {"a_b_c_A": [5.168, 4.976, 5.196], "angles_deg": [91.1, 89.5, 90.0]}, "PBEsol": {"a_b_c_A": [5.145, 4.962, 5.172], "angles_deg": [91.1, 89.4, 90.0]}, "LDA": {"a_b_c_A": [5.094, 4.923, 5.12], "angles_deg": [90.9, 89.4, 90.0]}, "gap_eV": {"r²SCAN+rVV10": 4.79, "r²SCAN": 4.76, "PBEsol": 4.25, "LDA": 4.22, "HSE06": 5.96}, "last_filled_and_first_empty_levels'_shifts_from_the_polar_phase_eV": {"HSE06": [0.03, 0.52]}, "lowest_sites_found": [{"what": "anion vacancy", "bonded_sites": ["Hf", "Hf", "Hf", "Hf"], "nearest_dopant_A": 4.1, "nearest_vacancy_A": 6.3}, {"what": "anion vacancy", "bonded_sites": ["Hf", "Hf", "Hf", "Hf"], "nearest_dopant_A": 4.2, "nearest_vacancy_A": 6.3}]}, "best-oriented polar": {"search": "PET-MAD relaxed 18 starts, of which 18 kept this phase, and r²SCAN+rVV10 refined 1.", "r²SCAN+rVV10": {"a_b_c_A": [5.151, 4.964, 5.294], "angles_deg": [89.9, 90.3, 90.0], "volume_per_cation_site_A3": 33.84, "by_element": {"Gd": {"coordination": 6.8, "bond_A": 2.314, "bader_charge_e": 2.2}, "Hf": {"coordination": 6.5, "bond_A": 2.119, "bader_charge_e": 2.72}, "O": {"coordination": 3.3, "bond_A": 2.133, "bader_charge_e": -1.37}}, "mean_stress_in_the_plane_GPa": -2.4}, "r²SCAN": {"a_b_c_A": [5.168, 4.976, 5.31], "angles_deg": [89.9, 90.3, 90.0]}, "PBEsol": {"a_b_c_A": [5.145, 4.962, 5.289], "angles_deg": [89.9, 90.3, 90.0]}, "LDA": {"a_b_c_A": [5.094, 4.923, 5.239], "angles_deg": [89.9, 90.1, 90.0]}, "gap_eV": {"r²SCAN+rVV10": 4.26, "r²SCAN": 4.32, "PBEsol": 3.82, "LDA": 3.81, "HSE06": 5.4}, "last_filled_and_first_empty_levels'_shifts_from_the_polar_phase_eV": {"HSE06": [-0.11, -0.18]}}, "non-polar orthorhombic (Pbcn)": {"not_found": "It wasn't found without stress, so it wasn't tried as a film."}}, "r²SCAN+rVV10_structure_of_the_polar_phase": {"cell_A": [[10.301, 0.0, 0.0], [0.0, 9.927, 0.0], [0.039, 0.109, 10.379]], "fractional_positions": {"Gd": "0.0174 0.0022 0.9993; 0.2382 0.5149 0.2692; 0.4969 0.5106 0.5033; 0.4856 0.7478 0.7542", "Hf": "0.0167 0.0112 0.4917; 0.9835 0.2429 0.2450; 0.9816 0.2410 0.7492; 0.0198 0.5074 0.0020; 0.0066 0.5064 0.5067; 0.9812 0.7403 0.2486; 0.9797 0.7385 0.7483; 0.2362 0.0132 0.2496; 0.2382 0.0105 0.7355; 0.2628 0.2288 0.9812; 0.2650 0.2442 0.4986; 0.2312 0.5096 0.7520; 0.2665 0.7373 0.0007; 0.2389 0.7491 0.5150; 0.5217 0.0090 0.0028; 0.5181 0.0183 0.5213; 0.5038 0.2318 0.2562; 0.4894 0.2460 0.7572; 0.5183 0.5069 0.9937; 0.4888 0.7390 0.2313; 0.7394 0.0044 0.2518; 0.7412 0.0110 0.7525; 0.7697 0.2421 0.0010; 0.7703 0.2440 0.4963; 0.7289 0.5085 0.2484; 0.7343 0.5110 0.7482; 0.7697 0.7343 0.9940; 0.7606 0.7380 0.4951", "O": "0.1427 0.1538 0.1234; 0.1225 0.1564 0.3713; 0.1308 0.1451 0.6172; 0.1298 0.1466 0.8580; 0.0760 0.4051 0.1763; 0.1794 0.4204 0.4627; 0.0630 0.4112 0.6910; 0.1880 0.4068 0.9360; 0.1254 0.6578 0.1238; 0.1032 0.6493 0.3849; 0.1192 0.6412 0.6312; 0.1173 0.6408 0.8760; 0.0692 0.9137 0.1956; 0.1826 0.9166 0.4195; 0.0844 0.8953 0.6563; 0.1961 0.8930 0.8951; 0.3853 0.1358 0.1274; 0.3781 0.0922 0.3813; 0.3848 0.1299 0.6271; 0.3736 0.0927 0.8717; 0.3910 0.3546 0.3674; 0.3250 0.3529 0.6685; 0.4302 0.3355 0.9315; 0.3864 0.6006 0.1251; 0.3674 0.6761 0.3830; 0.3556 0.6202 0.6320; 0.3651 0.5981 0.8828; 0.3197 0.8501 0.1751; 0.3492 0.8839 0.6151; 0.4407 0.8344 0.9569; 0.6410 0.1403 0.1275; 0.6239 0.1403 0.3809; 0.6337 0.1574 0.6237; 0.6210 0.1478 0.8783; 0.5599 0.4028 0.1682; 0.6708 0.3956 0.4134; 0.5670 0.4160 0.6959; 0.6854 0.4068 0.9285; 0.6317 0.6421 0.1193; 0.6160 0.6491 0.3624; 0.6347 0.6463 0.6204; 0.6288 0.6409 0.8774; 0.5658 0.9176 0.1855; 0.6540 0.8984 0.4315; 0.5727 0.9348 0.6911; 0.6855 0.9108 0.9319; 0.8807 0.1083 0.1322; 0.8684 0.1043 0.3762; 0.8858 0.1026 0.6238; 0.8658 0.1129 0.8718; 0.8179 0.3438 0.1775; 0.9337 0.3409 0.4231; 0.8193 0.3440 0.6692; 0.9395 0.3357 0.9319; 0.8809 0.6025 0.1237; 0.8608 0.6013 0.3743; 0.8769 0.6075 0.6244; 0.8726 0.5943 0.8727; 0.8170 0.8400 0.1712; 0.9206 0.8470 0.4223; 0.8184 0.8434 0.6736; 0.9271 0.8306 0.9140"}}, "notes_on_the_results": {"doubts": ["The cell that is listed as tetragonal is so only on average. It has distorted with the cell's own period, and only 57% of the Hf and Zr that could have eight bonds keep them. An undistorted tetragonal phase would lie higher."]}, "run_times": ["one phase's search with PET-MAD, and its r²SCAN+rVV10 relaxations in our DFT code, 4 runs (94 atoms): 1,795 to 2,089 s each on 4 vCPUs (AMD EPYC, Intel Xeon).", "one phase's search with PET-MAD, and its r²SCAN+rVV10 relaxations in our DFT code, 6 runs (94 atoms): 2,212 to 5,699 s each on 8 vCPUs (AMD EPYC).", "tighter r²SCAN+rVV10 relaxations of the phases in our DFT code, 6 runs (94 atoms): 65 to 118 s each on 8 vCPUs (AMD EPYC 9755, Intel Xeon).", "one phase's r²SCAN+rVV10 relaxations in our DFT code as a clamped film, with starts and steps from PET-MAD, 5 runs (94 atoms): 201 to 1,214 s each on 8 vCPUs (AMD EPYC 9755, Intel Xeon).", "r²SCAN+rVV10 single points in our DFT code, with a search for lower electronic states and Bader charges (94 atoms): 2,422 s on 8 vCPUs (AMD EPYC 9755).", "the phases, bands and saddle relaxed again in r²SCAN, in our DFT code, with steps from PET-MAD (94 atoms): 2,966 s on 8 vCPUs (AMD EPYC 9755).", "tighter r²SCAN relaxations of the phases in our DFT code (94 atoms): 314 s on 8 vCPUs (AMD EPYC 9755).", "r²SCAN single points in our DFT code, with a search for lower electronic states (94 atoms): 911 s on 8 vCPUs (AMD EPYC 9755).", "the phases, bands and saddle relaxed again in PBEsol, in our DFT code, with steps from PET-MAD (94 atoms): 2,198 s on 8 vCPUs (AMD EPYC 9755).", "tighter PBEsol relaxations of the phases in our DFT code (94 atoms): 314 s on 8 vCPUs (AMD EPYC 9755).", "PBEsol single points in our DFT code, with a search for lower electronic states (94 atoms): 527 s on 8 vCPUs (AMD EPYC 9755).", "the phases, bands and saddle relaxed again in LDA, in our DFT code, with steps from PET-MAD (94 atoms): 1,851 s on 8 vCPUs (AMD EPYC 9755).", "tighter LDA relaxations of the phases in our DFT code (94 atoms): 302 s on 8 vCPUs (AMD EPYC 9755).", "LDA single points in our DFT code, with a search for lower electronic states (94 atoms): 421 s on 8 vCPUs (AMD EPYC 9755).", "HSE06 single points in our DFT code, with a search for lower electronic states, 2 runs (94 atoms): 15 to 81 s each on one H100."]}